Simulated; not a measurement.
{"formula": "Na3UTe4", "space_group": "P2/c", "property": "altermagnetism and spin splitting", "method": {"name": "r²SCAN+rVV10", "program": "dft", "known_error": "Its classing of a given order agreed with a second analysis for all 137 antiferromagnets in our tests, so it is as sure as the calculated order and structure."}, "notes": ["The values leave out spin–orbit coupling.", "The remaining notes are on the crystal's structure and ground state.", "A partly filled 5f shell has several states in r²SCAN, and a calculation can end in one that is up to 0.1 eV per atom above the lowest, with another gap and another ranking of the magnetic orders.", "The moments on uranium are the spins alone, without the orbital moment, which opposes the spin and is usually as large or larger. The real moments on uranium, and their order, may be quite different, or they may vanish.", "With moments on an open 5f shell, the gap in r²SCAN+rVV10 was typically one to two thirds of HSE06's in our tests, both without spin–orbit coupling, which may narrow them.", "r²SCAN+rVV10 can choose the wrong magnetic order, or give one to a crystal that really has none."], "caution": "The crystal's structure or ground state is in some doubt; see the notes after the results.", "structure": {"cell": {"a": 7.761, "b": 9.014, "c": 7.684, "beta": 109.97}, "sites": [["Na", "2e", 0, 0.1135, 0.25], ["Na", "2e", 0, 0.6298, 0.25], ["Na", "2f", 0.5, 0.8807, 0.25], ["U", "2f", 0.5, 0.3648, 0.25], ["Te", "4g", 0.2569, 0.1405, 0.0168], ["Te", "4g", 0.273, 0.3895, 0.4988]], "relaxed_in": "r²SCAN+rVV10", "starting_structure": "a calculated one from the Alexandria database"}, "values": {"is_altermagnet": false, "largest_spin_moment_within_a_sphere_μB": 1.72}, "ground_state": {"method": "r²SCAN+rVV10", "program": "dft", "energy_above_hull_meV_per_atom": 21, "magnetic_order": "antiferromagnetic"}, "notes_on_the_results": {"notes": ["In the calculated order, spins are opposed in all of the U–U pairs at 4.55 Å. The real crystal's pattern can be another.", "It isn't an altermagnet, since a translation takes one spin's atoms to the other's, which makes the two spins' bands the same at every k-point. None of the orders that were searched is one.", "The remaining notes are on the crystal's structure and ground state.", "The ground state's band edges weren't searched for again with spin–orbit coupling, so its gap with that may be too wide."]}}